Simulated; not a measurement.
{"formula": "SrFeF5", "space_group": "C2/c", "property": "lattice thermal conductivity", "of": {"temperature_K": 600}, "method": {"name": "the phonons' Boltzmann equation with three-phonon, four-phonon and isotope scattering but none by spins, and wave-like tunnelling between branches, on forces from r²SCAN+U", "program": "The DFT code, phono3py 4.13 and FourPhonon 1.3, with our own scripts for the force constants", "known_error": "In our tests near 300 K, some in PBEsol, crystals that were too anharmonic for this method or had imaginary modes came out at 0.3 to 4 times the measured value."}, "notes": ["The crystal is taken as perfectly ordered, and any mixing of its elements on one kind of site, as in a solid solution, would usually lower the conductivity, and greatly if their masses differ widely.", "The forces are those of the antiferromagnetic state that was calculated, at 0 K. Heat that the spins carry is left out, and so is their scattering of phonons. That scattering would lower the lattice's part, above all where the spins are disordered. In our test at 300 K, MnF₂, MnO and MnTe, and NiO and Fe₂O₃ with a U, came out at 0.7 to 1.4 times their measured conductivities, but Cr₂O₃ at 3.4 times.", "An element's sites are numbered in the order in which the structure lists them.", "Wavevectors q are in the reciprocal axes of the conventional cell.", "The remaining notes are on the crystal's structure and ground state.", "In our tests on five chlorides and bromides, the gap in r²SCAN with a U was up to 1.5 eV too narrow. We have tested no fluoride, whose gap may be several eV too narrow.", "r²SCAN+U can choose the wrong magnetic order, or give one to a crystal that really has none."], "caution": "Some of these results are doubtful; see the notes after them.", "structure": {"cell": {"a": 9.372, "b": 6.726, "c": 7.866, "beta": 114.91}, "sites": [["Sr", "4e", 0, 0.4533, 0.25], ["Fe", "4a", 0, 0, 0], ["F", "4e", 0, 0.064, 0.25], ["F", "8f", 0.0113, 0.2866, 0.9729], ["F", "8f", 0.2209, 0.0184, 0.613]], "relaxed_in": "r²SCAN+U (U = 2.5 eV on Fe)", "starting_structure": "a calculated one from the Alexandria database"}, "values": {"conductivity_W_per_m_K": null}, "ground_state": {"method": "r²SCAN+U", "program": "dft", "energy_above_hull_meV_per_atom": 32, "magnetic_order": "antiferromagnetic"}, "notes_on_the_results": {"notes": ["The conductivity isn't settled, since at 600 K the calculated widths of its phonons are on average 25.1% of their frequencies, counting none as over 100%, and we trust this perturbation theory only up to 8%. Without four-phonon scattering, whose calculated rates are unsure once they are so high, the mean width would be 9.7%. The fitted force constants give no imaginary phonon.", "The solution itself came to 1.01 W/(m K), as a mean over directions. That and the figures below may be far off, and count as no values. In our tests, crystals that were too anharmonic mostly came out at 0.4 to 0.9 times their measured conductivities, but CuI at 4 times. The force constants were fitted to the forces in 100 randomly displaced supercells, with Born charges found by perturbation theory with PBEsol+U, on the crystal as relaxed in that, with a U of 3.5 eV on Fe.", "By direction, the solution came to 1.12 W/(m K) along a, 0.80 along b and 1.09 along c.", "The heat capacity is 2.48 MJ/(m³ K). In displacements as large as classical thermal motion's, the cubic forces are 29% of the harmonic ones. The strongest bonds set that figure, which says little of a loosely held atom. Over all the modes, most of which carry little heat, the phonons' widths are on average 25.1% of their frequencies, and would be 9.7% without four-phonon scattering. Four-phonon collisions make 44% of the scattering of those that carry the heat.", "Half of the heat is carried by phonons below 89 cm⁻¹, and nine tenths below 338, in a spectrum that reaches 651. Half is carried by free paths of over 0.57 nm, in modes that hold 4.1% of the heat capacity. Half is carried by phonons that are faster than 2.7 km/s, and half by those that live longer than 0.24 ps. These medians follow whichever modes still carry the heat, so more scattering can raise them.", "By frequency, in steps of 50 cm⁻¹ from zero, the shares of the heat are 35, 20, 11, 8, 8, 5, 5, 1, 1 and 3%, with 4% above 500. By branch, counted from the lowest at each wavevector, the first 6 carry 23, 10, 3, 4, 4 and 6%, and the other 36 together 49%.", "These are the 8 modes with the largest shares of the heat on this mesh of 630 wavevectors, each with its number of equivalent wavevectors, its frequency, speed and lifetime, and their joint share: branch 1 at q = (0, 1/9, 1/7), ×4, 24 cm⁻¹, 5.6 km/s, 3.2 ps, 4.2%; branch 2 at q = (0, 0, 1/7), ×2, 22 cm⁻¹, 7.1 km/s, 3.0 ps, 3.8%; branch 1 at q = (0, 2/9, 1/7), ×4, 28 cm⁻¹, 5.5 km/s, 2.3 ps, 2.4%; branch 1 at q = (1/5, 1/9, 0), ×4, 22 cm⁻¹, 2.9 km/s, 5.8 ps, 2.2%; branch 2 at q = (0, 1/9, 0), ×2, 19 cm⁻¹, 3.3 km/s, 7.8 ps, 1.7%; branch 1 at q = (0, 0, 1/7), ×2, 21 cm⁻¹, 3.3 km/s, 6.3 ps, 1.7%; branch 1 at q = (1/5, 1/9, −1/7), ×4, 26 cm⁻¹, 2.8 km/s, 4.5 ps, 1.6%; branch 1 at q = (1/5, 0, −1/7), ×2, 22 cm⁻¹, 3.1 km/s, 5.9 ps, 1.6%. The modes nearest Γ also stand for the longer waves that the mesh misses, so their shares, and those of the lowest frequencies, depend on the mesh. The four-phonon rates are sampled at random, so the lifetime and share of a mode that is scattered mostly that way can be far off.", "It would be 71% higher without four-phonon scattering, the same with one isotope of each element, and the same by relaxation times, which treat every collision as resisting the flow. Tunnelling between modes gives 58% of it, or 0.58 W/(m K), which is left out of the shares of the heat above. Our own correction for the longest sound waves, which phono3py's mesh samples poorly, gives 4% of the conductivity. In grains of 100 nm, whose walls scatter every phonon, it is 0.98 W/(m K), or 97% as much. That includes 0.58 W/(m K) of tunnelling, which was calculated again with the walls' scattering added to the modes' widths. Of the heat in those grains, tunnelling aside, half is carried below 93 cm⁻¹ and nine tenths below 343, and the lowest three branches carry 33%. With tunnelling, the conductivity within such a grain is 1.10 W/(m K) along a, 0.77 along b and 1.08 along c. Tunnelling isn't calculated again for the mean values without four-phonon scattering and with one isotope of each element, but is held at 0.58 W/(m K).", "By the fitted force constants, the lowest optical mode at Γ is 32 cm⁻¹, with 100% of its kinetic energy on F (52% on F3 and 47% on F2); and the lowest mode of the waves that double the cell, at the zone-boundary point q = (1, 0, 0), is 26 cm⁻¹, moving the atoms mostly along c, with 43% of its kinetic energy on Sr, 34% on F (17% on F2) and 24% on Fe. Under 40 cm⁻¹ the fit can be off by tens of cm⁻¹, and can hide a weak instability. A mode can be low because its atoms are heavy, so these shares needn't show which atom is held most loosely.", "At 600 K its phonons are strongly damped. Heat then also shifts their frequencies, which is left out, and can change the value by a third or more.", "A separate calculation of its harmonic spectrum, by frozen waves, found no imaginary mode at its own wavevectors.", "The remaining notes are on the crystal's structure and ground state.", "The crystal lies 32 meV per atom above another structure of this formula, a measured one (COD 1525539) in space group P2_1/c."]}, "run_times": {"this_property": ["Drawing of randomly displaced supercells: 2 s on 4 vCPUs (AMD EPYC).", "r²SCAN+U single point, 102 runs (spin-polarised): from 6 s (70 atoms, 2 k-points) to 71 s (70 atoms, 9 k-points) on 16 vCPUs, summing to 36 min.", "r²SCAN+U single point, 2 runs (42 atoms, 4 k-points, spin-polarised): 46 to 52 s each on 4 vCPUs (Intel Xeon).", "PBEsol+U single point (14 atoms, 48 k-points, spin-polarised): 22 s on 4 vCPUs (Intel Xeon).", "PBEsol+U single point (14 atoms, 196 k-points, spin-polarised): 19 s on 16 vCPUs (Intel Xeon).", "PBEsol+U relaxation (14 atoms, 48 k-points, spin-polarised, 5 steps): 10 s on 16 vCPUs (AMD EPYC).", "PBEsol+U single point with band energies, 3 runs (14 atoms, 196 k-points, spin-polarised): from 20 s (bands at 183 k-points) to 67 s (bands at 60 k-points) on 16 vCPUs, summing to 1.8 min.", "PBEsol+U DFPT permittivity and Born charges with their ground state (14 atoms, 75 k-points, further k-points of its own for the field's response, spin-polarised): 36 s on 16 vCPUs (AMD EPYC).", "phono3py and FourPhonon, phonon Boltzmann transport with three-phonon scattering and randomly sampled four-phonon processes, after a fit of force constants to given forces (14 atoms, 630 three-phonon q-points): 6.5 min on 16 vCPUs (AMD EPYC).", "Together these used 12 vCPU-hours."]}}